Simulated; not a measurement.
{"formula": "InCrI6", "space_group": "C2", "property": "magnetic ground state among collinear orders", "method": {"name": "r²SCAN+U+rVV10 (U = 1 eV on Cr)", "program": "dft", "known_error": "On oxides and halides with a U in our tests, it told rightly whether a magnet has a net moment or is an antiferromagnet in 158 of 184, missed measured ordered moments by 0.3 μB on average, and gave an order to 10 of 11 that really have none. Its competing phases and elements may have used any of our builds. Put on one zero, their energies agreed within 0.13 meV per atom in nine of ten, but about one magnetic run in fifty ended in another state."}, "notes": ["The moments are spins alone, and a site's is that within a sphere whose radius is about 0.4 of its atom's shortest bond.", "A label such as I1 counts that element's sites, in the structure's order.", "The values with spin–orbit coupling rest on a further run, with no atom moved and the spins started along c. All the others leave it out.", "In our tests on five chlorides and bromides, the gap in r²SCAN with a U was up to 1.5 eV too narrow.", "With spin–orbit coupling a gap in r²SCAN+U+rVV10 is usually too narrow, so it needn't be nearer the real one than the gap without."], "caution": "Some of these results are doubtful; see the notes after them.", "values": {"magnetic_order": "antiferromagnetic", "kind_of_order_is_decided_in_this_method": false, "net_moment_μB_per_formula_unit": 0.0, "site_moments_μB": {"Cr": [3.18, -3.18], "I1": [0.05, -0.05], "I2": [0.05, -0.05], "I3": [0.05, -0.05]}, "with_spin_orbit": {"sizes_of_spin_moments_μB": {"Cr": 3.19}}, "without_it_on_the_same_k_points": {"sizes_of_spin_moments_μB": {"Cr": 3.18}}, "list_of_orders": [{"order": "the ground state's order (spins opposed in 2/3 of the Cr–Cr pairs at 7.10 Å and none at 7.15 Å)", "energy_meV_per_magnetic_atom": -0.5}, {"order": "parallel spins", "energy_meV_per_magnetic_atom": 0}, {"order": "spins opposed in none of the Cr–Cr pairs at 7.10 Å and all at 7.15 Å", "energy_meV_per_magnetic_atom": 0.6}, {"order": "spins opposed in 2/3 of the Cr–Cr pairs at 7.10 Å and all at 7.15 Å", "energy_meV_per_magnetic_atom": 0.9}]}, "structure": {"cell": {"a": 7.109, "b": 12.294, "c": 7.148, "beta": 108.78}, "sites": [["In", "2a", 0, 0, 0], ["Cr", "2a", 0, 0.6666, 0], ["I", "4c", 0.2286, 0.8247, 0.2435], ["I", "4c", 0.2362, 0.6642, 0.7617], ["I", "4c", 0.2383, 0.5116, 0.2412]], "relaxed_in": "r²SCAN+U+rVV10 (U = 1 eV on Cr)", "starting_structure": "a calculated one from the Open Quantum Materials Database"}, "ground_state": {"method": "r²SCAN+U+rVV10", "program": "dft", "energy_above_hull_meV_per_atom": 7}, "notes_on_the_results": {"notes": ["By their coarse meshes of k-points, the list's energies can be several meV off.", "The magnetic order is undecided, since the lowest states are too close to rank with confidence. One of them has a net moment of 3.0 μB per formula unit, and the values are for another. Spins are opposed in 2/3 of the Cr–Cr pairs at 7.10 Å and in none at 7.15 Å. The spins form alternating (110) layers, 5.9 Å apart. With its spins parallel, the net moment is 3.00 μB per formula unit, which counts the spin outside the spheres too. The spins lie 7.1 Å or more apart and hardly couple, so they would be paramagnetic at all but the lowest temperatures.", "This is the lowest state found from ten collinear starts. The list's distances and energies, per Cr, are from rougher runs with fewer k-points, on the structure relaxed from parallel spins. With the full k-points, and relaxed only where that promised a gain, this state lies 0.3 meV per Cr below parallel spins. Relaxing this order promised next to no gain, so its structure is the one to which the parallel start relaxed. The gap depends on the order: in r²SCAN+U+rVV10 and on the same k-points, another state, with a net moment of 3.0 μB per formula unit, has a gap that is 0.16 eV narrower."]}}